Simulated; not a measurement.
{"formula": "Sr2V3O8", "space_group": "C2/m", "property": "lattice thermal conductivity", "of": {"temperature_K": 300}, "method": {"name": "the phonons' Boltzmann equation with three-phonon, four-phonon and isotope scattering but none by spins, and wave-like tunnelling between branches, on forces from r²SCAN+U", "program": "The DFT code, phono3py 4.13 and FourPhonon 1.3, with our own scripts for the force constants", "known_error": "In our tests near 300 K, some in PBEsol, crystals that were too anharmonic for this method or had imaginary modes came out at 0.3 to 4 times the measured value."}, "notes": ["The crystal is taken as perfectly ordered, and any mixing of its elements on one kind of site, as in a solid solution, would usually lower the conductivity, and greatly if their masses differ widely.", "The forces are those of the ferromagnetic state that was calculated, at 0 K. Heat that the spins carry is left out, and so is their scattering of phonons. That scattering would lower the lattice's part, above all where the spins are disordered. In our test at 300 K, MnF₂, MnO and MnTe, and NiO and Fe₂O₃ with a U, came out at 0.7 to 1.4 times their measured conductivities, but Cr₂O₃ at 3.4 times.", "An element's sites are numbered in the order in which the structure lists them.", "Wavevectors q are in the reciprocal axes of the conventional cell.", "The remaining notes are on the crystal's structure and ground state.", "r²SCAN+U can choose the wrong magnetic order, or give one to a crystal that really has none.", "A U can give moments to a compound with one d electron that really has none, as it does the metal SrVO₃, and VO₂, whose ions really pair."], "caution": "Some of these results are doubtful; see the notes after them.", "structure": {"cell": {"a": 11.706, "b": 6.298, "c": 4.934, "beta": 110.93}, "sites": [["Sr", "4i", 0.2774, 0, 0.8377], ["V", "2a", 0, 0, 0], ["V", "4h", 0, 0.2707, 0.5], ["O", "4i", 0.096, 0, 0.3867], ["O", "4i", 0.3999, 0, 0.5292], ["O", "8j", 0.0959, 0.2153, 0.8792]], "relaxed_in": "r²SCAN+U (U = 1 eV on V)", "starting_structure": "a guess, made by putting other elements into another crystal's structure, and relaxing or resizing it with learned potentials"}, "values": {"conductivity_W_per_m_K": null}, "ground_state": {"method": "r²SCAN+U", "program": "dft", "energy_above_hull_meV_per_atom": 71, "magnetic_order": "ferromagnetic", "kind_of_order_is_decided_in_this_method": false}, "notes_on_the_results": {"notes": ["The conductivity isn't settled, since at 300 K the calculated widths of its phonons are on average 8.5% of their frequencies, and we trust this perturbation theory only up to 8%. The fitted force constants give no imaginary phonon.", "The solution itself came to 2.16 W/(m K), as a mean over directions. That and the figures below may be far off, and count as no values. In our tests, crystals that were too anharmonic mostly came out at 0.4 to 0.9 times their measured conductivities, but CuI at 4 times. The force constants were fitted to the forces in 108 randomly displaced supercells, with Born charges found by perturbation theory with PBEsol+U, on the crystal as relaxed in that, with a U of 2.4 eV on V.", "By direction, the solution came to 2.30 W/(m K) along a, 1.75 along b and 2.29 along c, and its principal values are 1.75, 2.18 and 2.55. The lowest lies along b.", "The heat capacity is 2.44 MJ/(m³ K). In displacements as large as classical thermal motion's, the cubic forces are 15% of the harmonic ones. The strongest bonds set that figure, which says little of a loosely held atom. Over all the modes, most of which carry little heat, the phonons' widths are on average 8.5% of their frequencies. Four-phonon collisions make 14% of the scattering of those that carry the heat.", "Half of the heat is carried by phonons below 68 cm⁻¹, and nine tenths below 289, in a spectrum that reaches 784. Half is carried by free paths of over 9.8 nm, in modes that hold 0.56% of the heat capacity. Half is carried by phonons that are faster than 3.3 km/s, and half by those that live longer than 2.7 ps. These medians follow whichever modes still carry the heat, so more scattering can raise them.", "By frequency, in steps of 50 cm⁻¹ from zero, the shares of the heat are 35, 36, 10, 5, 3, 2, 2, 1, 1 and 1%, with 5% above 500. By branch, counted from the lowest at each wavevector, the first 6 carry 15, 25, 33, 2, 1 and 1%, and the other 33 together 22%.", "These are the 8 modes with the largest shares of the heat on this mesh of 630 wavevectors, each with its number of equivalent wavevectors, its frequency, speed and lifetime, and their joint share: branch 3 at q = (1/5, 0, 0), ×2, 40 cm⁻¹, 6.5 km/s, 46 ps, 14.2%; branch 1 at q = (1/5, 0, 0), ×2, 19 cm⁻¹, 3.0 km/s, 41 ps, 2.7%; branch 3 at q = (0, 0, 1/9), ×2, 55 cm⁻¹, 6.3 km/s, 6.9 ps, 2.6%; branch 2 at q = (1/5, 0, 0), ×2, 21 cm⁻¹, 3.4 km/s, 30 ps, 2.6%; branch 3 at q = (2/5, 0, 0), ×2, 78 cm⁻¹, 6.0 km/s, 8.8 ps, 1.9%; branch 2 at q = (1/5, 0, −1/9), ×2, 27 cm⁻¹, 3.3 km/s, 16 ps, 1.7%; branch 3 at q = (1/5, 0, 1/9), ×2, 76 cm⁻¹, 5.8 km/s, 7.4 ps, 1.7%; branch 2 at q = (0, 1/7, 1/9), ×4, 36 cm⁻¹, 3.4 km/s, 8.8 ps, 1.7%. The modes nearest Γ also stand for the longer waves that the mesh misses, so their shares, and those of the lowest frequencies, depend on the mesh.", "It would be 14% higher without four-phonon scattering, the same with one isotope of each element, and the same by relaxation times, which treat every collision as resisting the flow. Tunnelling between modes gives 29% of it, or 0.63 W/(m K), which is left out of the shares of the heat above. Our own correction for the longest sound waves, which phono3py's mesh samples poorly, gives 9% of the conductivity. In grains of 100 nm, whose walls scatter every phonon, it is 1.80 W/(m K), or 83% as much. Of the heat in those grains, tunnelling aside, half is carried below 78 cm⁻¹ and nine tenths below 353, and the lowest three branches carry 66%. With the bulk crystal's tunnelling, the conductivity within such a grain is 1.59 W/(m K) along a, 1.68 along b and 2.09 along c. Tunnelling isn't calculated again for the mean values without four-phonon scattering, with one isotope of each element and in grains, but is held at 0.63 W/(m K).", "By the fitted force constants, the lowest optical mode at Γ is 120 cm⁻¹, with 49% of its kinetic energy on V (49% on V2) and 47% on O (38% on O1); and the lowest mode of the waves that double the cell, at q = (1/2, 1/2, 1/2), is 49 cm⁻¹, with 41% of its kinetic energy on Sr, 36% on V (20% on V2 and 16% on V1) and 23% on O (12% on O2 and 10% on O3).", "At 300 K its phonons are strongly damped. Heat then also shifts their frequencies, which is left out, and can change the value by a third or more.", "Its harmonic spectrum, by frozen waves, leaves it unsettled whether any mode is imaginary. The lowest came out at 14i cm⁻¹ at q = (0, 0, 1/2).", "The remaining notes are on the crystal's structure and ground state.", "The magnetic order is undecided, since the lowest states are too close to rank with confidence.", "The gap depends on the order: in r²SCAN+U and on the same k-points, another state, with opposed spins and no net moment, has a gap that is 0.06 eV wider."]}, "run_times": {"this_property": ["Drawing of randomly displaced supercells: 3 s on 4 vCPUs (AMD EPYC).", "r²SCAN+U single point, 112 runs (spin-polarised): from 19 s (39 atoms, 12 k-points) to 93 s (65 atoms, 16 k-points) on 16 vCPUs, summing to 83 min.", "PBEsol+U single point, 4 runs (13 atoms, spin-polarised): from 8 s (32 k-points, light settings) to 11 s (60 k-points) on 4 vCPUs (AMD EPYC), summing to 37 s.", "PBEsol+U single point (13 atoms, 240 k-points, spin-polarised): 12 s on 16 vCPUs (AMD EPYC).", "PBEsol+U search for the lowest filling of the orbitals, 2 runs (13 atoms, 16 k-points, spin-polarised, light settings): 5 to 28 s each on 4 vCPUs (AMD EPYC).", "PBEsol+U relaxation (13 atoms, 60 k-points, spin-polarised, 7 steps): 9 s on 16 vCPUs (AMD EPYC).", "PBEsol+U single point with band energies, 3 runs (13 atoms, 240 k-points, spin-polarised): from 10 s (bands at 20 k-points) to 18 s (bands at 41 k-points) on 16 vCPUs (AMD EPYC), summing to 46 s.", "PBEsol+U DFPT permittivity and Born charges with their ground state (13 atoms, 135 k-points, 240-point k-mesh for the field's response in a reduced basis, 840-point k-mesh for the sum of the electric susceptibility, spin-polarised): 8.1 min on 16 vCPUs (AMD EPYC).", "phono3py and FourPhonon, phonon Boltzmann transport with three-phonon scattering and randomly sampled four-phonon processes, after a fit of force constants to given forces (13 atoms, 630 three-phonon q-points): 6.7 min on 16 vCPUs (AMD EPYC).", "Together these used 26 vCPU-hours."]}}